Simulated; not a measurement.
{"formula": "Sr2AuZnSn2", "space_group": "P-6m2", "property": "Mössbauer parameters", "of": {"nucleus": "197Au"}, "method": {"name": "r²SCAN", "program": "dft", "known_error": "Those of linear gold(I) were 11 to 38% too small, and those of square-planar gold(III) up to 1.9 mm/s off, most of all where the measured one is near zero."}, "notes": ["Spin–orbit coupling is left out, which can move the gradients at and beside Au and Sn. In our tests it moved some heavy elements' by next to nothing, and Bi's in Bi₂Se₃ by over half.", "The line was fitted to shifts from −1.47 to +2.45 mm/s, so one outside that range may be further off."], "values": {"sites": {"Au": {"isomer_shift_mm_per_s": null, "quadrupole_splitting_mm_per_s": 2.82, "Vzz_1e21_V_per_m2": 26.6, "asymmetry": 0, "Vzz_axis": "along c"}}}, "structure": {"cell": {"a": 4.622, "c": 9.345}, "sites": [["Sr", "2g", 0, 0, 0.2456], ["Au", "1c", "1/3", "2/3", 0], ["Zn", "1f", "2/3", "1/3", 0.5], ["Sn", "1d", "1/3", "2/3", 0.5], ["Sn", "1e", "2/3", "1/3", 0]], "relaxed_in": "r²SCAN", "starting_structure": "a calculated one from the Open Quantum Materials Database"}, "ground_state": {"method": "r²SCAN", "program": "dft", "energy_above_hull_meV_per_atom": 29, "magnetic_order": "none"}, "notes_on_the_results": {"notes": ["The parameters are for atoms at rest. Velocities are for the γ ray of 77.3 keV. The splitting has the sign of eQVzz, for the ground level's tabulated quadrupole moment Q of +547 mb (Stone, IAEA, INDC(NDS)-0833, 2021).", "At Au the isomer shift comes out as +4.16 mm/s.", "By Löwdin's projections in the DFT code, Au's d orbitals hold 9.65 electrons, and dxy + dx²−y² − (dxz + dyz)/2 − dz² is −0.09, with z along the axis of Vzz. These counts move charge from anions to cations, so they compare only between sites with like neighbours, and to about 0.03 electron. A positive imbalance makes Vzz more positive, but uneven p orbitals, which aren't counted, often outweigh it.", "The isomer shift is against a source in Pt, from the density at the nucleus by a straight line that is fitted to the measured shifts of 12 sites. It misses those by nearly a fifth of their range, so the shift isn't given as a value."]}, "run_times": {"this_property": ["r²SCAN single point with electric field gradients (6 atoms, 2,700 k-points): 1.9 min on 4 vCPUs (Intel Xeon).", "r²SCAN single point with electric field gradients on a coarser k-mesh as a check (6 atoms, 1,372 k-points): 36 s on 4 vCPUs (Intel Xeon).", "r²SCAN single point (6 atoms, 726 k-points): 19 s on 4 vCPUs (AMD EPYC).", "Together these used 11 vCPU-minutes."]}}